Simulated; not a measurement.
{"formula": "YPt2Ga2", "space_group": "I4/mmm", "property": "optical response and colour of a metal", "method": {"name": "r²SCAN", "program": "dft", "known_error": "In our tests on 21 metals, its reflectance near 633 nm missed the measured one by 4 percentage points in the median, but by 19 to 28 in copper, TiN and AuAl₂, and in an earlier test by 38 in VN."}, "notes": ["The spectrum is that of independent particles, without local fields or spin–orbit coupling. The free electrons' damping isn't calculated, but taken as 0.1 eV. The transitions between bands are smeared by 0.1 eV, and their lifetimes, which would smooth peaks and dips, are left out.", "A reflectance is a flat surface's at normal incidence, and the colour is that of its mirror reflection in daylight. They and ε are means over polarisations. The film is free-standing and has that mean ε, and the sunlight is AM1.5G. The sphere is far smaller than the wavelength, and a value for a range is a mean over photon energy. The dip is the lowest clear local minimum from 390 to 750 nm, and its place is only rough.", "The lowest plasmon is taken as the first energy at which ε₁ rises through zero with an ε₂ under 2, or under 5 if that zero is sharp. The strongest peak of energy loss can lie far higher. Over 8 eV ε₁ often grazes zero, so the plasmon can be many eV wide, and another zero could have counted. Its energy hasn't been tested against measurement."], "caution": "The crystal's structure or ground state is in some doubt; see the notes after the results.", "values": {"unscreened_plasma_energy_of_free_electrons_eV": 6.26, "least_unscreened_plasma_energy_over_polarisations_eV": 5.33, "polarisation_of_plasmon_and_onset": "across c", "lowest_plasmon_eV": 14.16, "interband_onset_eV": null, "reflectance_percent": {"450 nm": 35, "550 nm": 62, "633 nm": 72, "650 nm": 73}, "permittivity_at_633_nm": {"ε1": -12, "ε2": 9.3}, "dip_in_reflectance": {"wavelength_nm": 470, "reflectance_percent": 33}, "interband_ε2": {"0.5 eV": 62, "0.75 eV": 47, "1 eV": 32, "1.25 eV": 25, "1.5 eV": 16, "2 eV": 8.2, "3 eV": 9.8, "5 eV": 6.3}, "plasmonic_quality_−ε1/ε2_at_633_nm": 1.2, "colour_CIELAB": {"L*": 82, "a*": 6, "b*": 27, "C*": 27}, "sunlight_absorbed_by_an_opaque_piece_percent": 32, "daylight_through_a_10_nm_film_percent": 49, "width_of_hyperbolic_range_eV": 0.0, "absorption_of_a_small_sphere_in_water_um2_per_um3": {"400 to 700 nm": 26, "700 to 1350 nm": 3.7}, "mean_interband_ε2_from_800_to_2500_nm": 36}, "structure": {"cell": {"a": 3.999, "c": 11.622}, "sites": [["Y", "2a", 0, 0, 0], ["Pt", "4e", 0, 0, 0.385], ["Ga", "4d", 0, 0.5, 0.25]], "relaxed_in": "r²SCAN", "starting_structure": "a calculated one from the Alexandria database"}, "ground_state": {"method": "r²SCAN", "program": "dft", "energy_above_hull_meV_per_atom": 55, "magnetic_order": "none"}, "notes_on_the_results": {"notes": ["The free electrons' plasma energy is 6.26 eV (6.7 across c and 5.3 along c). The plasmon is given for light polarised across c, where the crystal conducts best. That polarisation's ε₁ first rises through zero at 2.59 eV, but with an ε₂ of 6.3 that is too damped to count as a plasmon. The lowest zero that is sharp, or has little loss, is the plasmon at 14.16 eV.", "Up to 8 eV, the mean ε₂ of the transitions between bands has a local peak of 12 at 3.6 eV. For light polarised across c, the ε₂ of the transitions between bands is already over 1 at 0.3 eV, the lowest energy that is looked at, so no onset is given. A clear window, in which it stays under 1 just above the plasmon, is looked for only where the plasmon lies under 5 eV.", "At 633 nm, depending on the polarisation, it reflects 71% across c and 74% along c, a contrast of 3 points.", "Between 0.5 and 5 eV, a small sphere of it in water absorbs with its most prominent peak at 2.36 eV, where its cross-section for each volume is 47 μm² per μm³ and ε is −2.7 + 4.8i for the polarisation that absorbs most. By 5 eV that cross-section has risen further, to 64. The sphere's plasmon needs ε₁ near −3.5 and a small ε₂.", "From 4.41 eV to 5.59 eV, ε₁ is negative for one polarisation and positive for another, and that is the widest of several such stretches. But to count as hyperbolic it has to be larger in size than ε₂ in both, and no such range is 0.05 eV wide. Within that stretch it comes nearest at 4.92 eV, where ε is 1.6 + 6.7i across c and −2.0 + 5.1i along c.", "The remaining notes are on the crystal's structure and ground state.", "Another structure of this formula, one from Alexandria in space group P4/nmm, lies 49 meV per atom below the crystal."]}, "run_times": {"this_property": ["r²SCAN single point with independent-particle optics (5 atoms, 800 k-points, 400-point k-mesh for the optics, 82 bands, k·p interpolation between the k-points): 52 s on 4 vCPUs (AMD EPYC)."]}}